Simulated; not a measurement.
{"series": "Exchange of Et in MEt4 with H2O, in the gas", "what_changes": "the central atom, M", "about": "These values are gathered from the members' own records, and the series may have further members that aren't given here. A pair of members is compared in the methods that have both. The methods disagree on it if two put it in opposite orders, each by more than any stated margin, and it's otherwise too close to tell if one is within that margin. Signs are counted likewise. A percentage is null where the mean size is within the margin. Agreement between methods doesn't show that they're right.", "quantities": [{"quantity": "the reaction's enthalpy at 298 K, in kJ/mol", "methods_and_checks": ["Single points, in Gaussian bases, on PBE0-D3(BJ) structures, with shared vibrational and spin–orbit terms. CCSD(T) is in a triple-zeta basis, with MP2's correction to quadruple zeta. A member may never have been made. The check that follows covers only the members that are marked as within it. On 30 measured exchange enthalpies (nearly all the mean, per ligand, of replacing all of a centre's halides, methyls or hydrides with HF or water), ωB97M-V is off by a mean of 5 kJ/mol (11%), and passes the marks that were set beforehand."], "members": [{"member": "TiEt4", "ωB97M-V": -182.5, "PBE0-D3(BJ)": -176.9, "r²SCAN-D4": -184.7, "ωB97M(2)": -186.9, "CCSD(T)": -182.6}, {"member": "ZrEt4", "ωB97M-V": -199.6, "PBE0-D3(BJ)": -187.4, "r²SCAN-D4": -196.2, "ωB97M(2)": -202.4, "CCSD(T)": -196.6}, {"member": "HfEt4", "ωB97M-V": -198.6, "PBE0-D3(BJ)": -189.6, "r²SCAN-D4": -197.3, "ωB97M(2)": -199.1, "CCSD(T)": -204.4}, {"member": "VEt4", "ωB97M-V": -157.1, "PBE0-D3(BJ)": -152.5, "r²SCAN-D4": -160.6, "ωB97M(2)": -159.4, "CCSD(T)": -156.0}, {"member": "SiEt4", "note": "It's within the check.", "ωB97M-V": -102.1, "PBE0-D3(BJ)": -95.7, "r²SCAN-D4": -107.0, "ωB97M(2)": -103.0, "CCSD(T)": -102.4}, {"member": "GeEt4", "ωB97M-V": -52.0, "PBE0-D3(BJ)": -48.0, "r²SCAN-D4": -58.1, "ωB97M(2)": -53.6, "CCSD(T)": -49.1}, {"member": "SnEt4", "ωB97M-V": -53.8, "PBE0-D3(BJ)": -50.0, "r²SCAN-D4": -62.3, "ωB97M(2)": -55.6, "CCSD(T)": -50.7}], "agreement": {"margin": 4.0, "all methods": {"on_each_member's_sign": {"agree": 7, "disagree": 0}, "on_each_pair's_order": {"agree": 19, "disagree": 0, "too_close_to_tell": 2}}, "PBE0-D3(BJ) against ωB97M-V": {"on_each_member's_sign": {"agree": 7, "disagree": 0}, "on_each_pair's_order": {"agree": 19, "disagree": 0, "too_close_to_tell": 2}, "mean_difference": 6.51, "mean_absolute_difference_as_percent_of_the_mean_size": 4.8, "mean_absolute_difference_in_changes_between_members_as_percent_of_their_mean_size": 4.6}, "r²SCAN-D4 against ωB97M-V": {"on_each_member's_sign": {"agree": 7, "disagree": 0}, "on_each_pair's_order": {"agree": 19, "disagree": 0, "too_close_to_tell": 2}, "mean_difference": -2.93, "mean_absolute_difference_as_percent_of_the_mean_size": 3.2, "mean_absolute_difference_in_changes_between_members_as_percent_of_their_mean_size": 6.5}, "ωB97M(2) against ωB97M-V": {"on_each_member's_sign": {"agree": 7, "disagree": 0}, "on_each_pair's_order": {"agree": 19, "disagree": 0, "too_close_to_tell": 2}, "mean_difference": -2.04, "mean_absolute_difference_as_percent_of_the_mean_size": 1.5, "mean_absolute_difference_in_changes_between_members_as_percent_of_their_mean_size": 2.0}, "CCSD(T) against ωB97M-V": {"on_each_member's_sign": {"agree": 7, "disagree": 0}, "on_each_pair's_order": {"agree": 19, "disagree": 0, "too_close_to_tell": 2}, "mean_difference": 0.557, "mean_absolute_difference_as_percent_of_the_mean_size": 1.7, "mean_absolute_difference_in_changes_between_members_as_percent_of_their_mean_size": 4.5}}}, {"quantity": "the saddle point's enthalpy over the separate reactants at 298 K, in kJ/mol", "methods_and_checks": ["Single points, in Gaussian bases, on PBE0-D3(BJ) structures, with shared vibrational and spin–orbit terms. CCSD(T) is in a triple-zeta basis, with MP2's correction to quadruple zeta. A member may never have been made. The check that follows covers only the members that are marked as within it. A check on 9 measured activation energies (of β-hydride elimination from alkyls of B, Al and Ga, and of the decay of SiH4, Si2H6 and GeH4) missed its marks, as only 5 gave a saddle in PBE0. With ωB97M-V added for such saddles, 9 of the same cases give one, and ωB97M-V is off by a mean of 10 kJ/mol (6.3%), and most on Si2H6, whose saddle lies under its products. Its changes between like molecules are 83% off, and too few are clear for a verdict. Any complex of the two reactants isn't calculated here. Where a Lewis acid meets a base such as NH3 or H2O, the barrier from their complex can be higher by 100 kJ/mol or more."], "members": [{"member": "TiEt4", "ωB97M-V": 9.7, "PBE0-D3(BJ)": 3.6, "r²SCAN-D4": -4.4, "ωB97M(2)": 4.7, "CCSD(T)": 4.8}, {"member": "ZrEt4", "note": "The saddle lies below the separate reactants, which first bind to each other.", "ωB97M-V": -26.2, "PBE0-D3(BJ)": -27.2, "r²SCAN-D4": -33.4, "ωB97M(2)": -25.2, "CCSD(T)": -23.9}, {"member": "HfEt4", "note": "The saddle lies below the separate reactants, which first bind to each other.", "ωB97M-V": -21.9, "PBE0-D3(BJ)": -22.6, "r²SCAN-D4": -29.5, "ωB97M(2)": -22.0, "CCSD(T)": -22.4}, {"member": "VEt4", "ωB97M-V": 34.0, "PBE0-D3(BJ)": 28.2, "r²SCAN-D4": 17.5, "ωB97M(2)": 27.3, "CCSD(T)": 27.6}, {"member": "SiEt4", "ωB97M-V": 203.1, "PBE0-D3(BJ)": 197.9, "r²SCAN-D4": 189.1, "ωB97M(2)": 209.7, "CCSD(T)": 210.3}, {"member": "GeEt4", "ωB97M-V": 207.6, "PBE0-D3(BJ)": 199.7, "r²SCAN-D4": 186.9, "ωB97M(2)": 214.0, "CCSD(T)": 218.7}, {"member": "SnEt4", "ωB97M-V": 137.0, "PBE0-D3(BJ)": 129.0, "r²SCAN-D4": 113.6, "ωB97M(2)": 141.8, "CCSD(T)": 145.0}], "agreement": {"margin": 4.0, "all methods": {"on_each_member's_sign": {"agree": 6, "disagree": 1}, "on_each_pair's_order": {"agree": 19, "disagree": 0, "too_close_to_tell": 2}}, "PBE0-D3(BJ) against ωB97M-V": {"on_each_member's_sign": {"agree": 6, "disagree": 0, "too_close_to_tell": 1}, "on_each_pair's_order": {"agree": 20, "disagree": 0, "too_close_to_tell": 1}, "mean_difference": -4.96, "mean_absolute_difference_as_percent_of_the_mean_size": 5.4, "mean_absolute_difference_in_changes_between_members_as_percent_of_their_mean_size": 2.9}, "r²SCAN-D4 against ωB97M-V": {"on_each_member's_sign": {"agree": 6, "disagree": 1}, "on_each_pair's_order": {"agree": 19, "disagree": 0, "too_close_to_tell": 2}, "mean_difference": -14.8, "mean_absolute_difference_as_percent_of_the_mean_size": 16.2, "mean_absolute_difference_in_changes_between_members_as_percent_of_their_mean_size": 6.0}, "ωB97M(2) against ωB97M-V": {"on_each_member's_sign": {"agree": 7, "disagree": 0}, "on_each_pair's_order": {"agree": 20, "disagree": 0, "too_close_to_tell": 1}, "mean_difference": 1.0, "mean_absolute_difference_as_percent_of_the_mean_size": 4.8, "mean_absolute_difference_in_changes_between_members_as_percent_of_their_mean_size": 5.3}, "CCSD(T) against ωB97M-V": {"on_each_member's_sign": {"agree": 7, "disagree": 0}, "on_each_pair's_order": {"agree": 20, "disagree": 0, "too_close_to_tell": 1}, "mean_difference": 2.4, "mean_absolute_difference_as_percent_of_the_mean_size": 6.3, "mean_absolute_difference_in_changes_between_members_as_percent_of_their_mean_size": 6.7}}}]}